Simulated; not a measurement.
{"material": "amorphous Ga₄₀Sn₃₆Zn₂₄ oxide", "family": "amorphous oxide semiconductors", "design": {"base": "Ga", "second": "Zn", "second_percent": 24, "third": "Sn", "third_percent": 36, "fourth": null, "fourth_percent": 0}, "nominal_atomic_percent": {"Ga": 15.62, "O": 60.94, "Sn": 14.06, "Zn": 9.38}, "method": "One cell of this glass, which learned potentials quenched from the melt and DFT then relaxed. One cell's values scatter about the glass's. Springs kept the hot anions from pairing. So fast a quench leaves more disorder than a real glass has, and the composition may really crystallise or unmix. VASP then calculated the cells in r²SCAN+rVV10 at one k-point, without spin. A cell counts as relaxed if no force is over 0.15 eV/Å. A learned potential proposes how the ions follow a strain or a field, and directions in which it slides are pinned. That can leave one cell's modulus a fifth too high. The moduli are Voigt's averages, an upper bound. Neighbours are counted within 1.32 times the cation's usual distance to its three nearest anions, and their means are over the cations. The mean bond length averages each kind of bond's median. The formation energy is from the elements' crystals and molecules, whose runs had their own cutoff and k-meshes, with no correction. The electrons' responses are plain r²SCAN's. The spectrum is of independent electrons on a finer mesh, with the empty bands raised by HSE06's shift. Tauc's line is fitted where α is 30,000 to 200,000 per cm, and no gap is given where it ends well below the cells' lowest transitions. The index is at 633 nm, from ε∞ in a finite field, with that spectrum's dispersion.", "check_against_measurements": {"summary": "Against measurements on dense films and bulk glasses of oxides and oxynitrides, this method's mean error, and its root-mean-square error in a change, were: density 1% low and 5% (45 cases); Young's modulus 18% low and 21% (29 cases); index 1% high and 3% (34 cases); dielectric constant κ 3% low and 37% (76 cases); Tauc gap 13% low and 23% (31 cases, and 1 with no value). Over amorphous materials of all sorts, they were 1% high and 2% for 50 bond lengths, and 1% high and 13% for 53 coordination numbers. No formation energy or thermal conductivity was compared.", "properties": {"density": {"bar": "met", "least_change_taken_as_resolved": "12%"}, "Young's modulus": {"bar": "missed, with an error in a change of 21% (23% among films), against a bar of 11% and 64% for predicting no change", "least_change_taken_as_resolved": "26%"}, "refractive index": {"bar": "missed, with an error in a change of 4.1% among films, against a bar of 3.5% and 19% for predicting no change", "least_change_taken_as_resolved": "7%"}, "dielectric constant κ": {"bar": "missed, with an error in a change of 37% (45% among films), against a bar of 15% and 90% for predicting no change", "least_change_taken_as_resolved": "57%"}, "mean bond length": {"bar": "missed, with an error in a change of 2.7% among films, against a bar of 2% and 22% for predicting no change", "least_change_taken_as_resolved": "4%"}, "mean coordination number": {"bar": "missed, with an error in a change of 13% (15% among films), against a bar of 10% and 69% for predicting no change", "least_change_taken_as_resolved": "17%"}}}, "atoms_in_the_cell": {"Ga": 16, "O": 61, "Sn": 14, "Zn": 9}, "density_g_per_cm3": 6.02, "youngs_modulus_gpa": 131.44, "mean_coordination": 5.026, "mean_bond_length_angstrom": 2.0, "formation_energy_ev_per_atom": -1.82, "bulk_modulus_gpa": 119.786, "shear_modulus_gpa": 49.897, "failures": [], "structure_from_the_learned_potential": {"cubic_cell_side_angstrom": 10.636, "positions_angstrom": {"Ga": [[5.718, 3.26, 0.35], [1.169, 2.952, 0.803], [8.496, 7.251, 3.296], [6.023, 1.315, 3.302], [0.864, 0.434, 6.152], [6.318, 8.952, 2.242], [4.55, 0.297, 0.504], [9.887, 6.864, 7.758], [4.81, 6.753, 6.246], [1.276, 3.047, 4.062], [6.176, 4.836, 4.318], [4.985, 4.309, 7.935], [4.003, 2.901, 2.868], [3.356, 9.539, 7.45], [3.859, 7.634, 3.452], [3.027, 2.489, 8.996]], "O": [[7.923, 5.246, 3.723], [4.728, 4.322, 1.709], [3.751, 8.875, 9.174], [5.119, 1.815, 1.407], [0.036, 4.195, 3.17], [0.825, 9.183, 10.109], [7.701, 7.958, 9.751], [0.837, 4.034, 5.681], [9.945, 3.05, 0.711], [1.767, 4.734, 0.839], [9.408, 0.244, 4.704], [4.832, 10.458, 6.763], [6.407, 10.129, 9.021], [2.751, 6.624, 9.786], [2.947, 10.202, 1.157], [10.27, 6.901, 4.164], [8.366, 2.16, 2.886], [1.803, 3.761, 8.242], [5.752, 3.149, 3.729], [1.601, 1.879, 10.023], [5.484, 6.45, 10.356], [6.935, 7.26, 2.205], [8.846, 5.887, 6.673], [1.992, 0.146, 7.618], [4.961, 6.335, 4.432], [10.175, 1.35, 7.021], [2.983, 3.752, 4.108], [3.669, 7.273, 1.616], [1.429, 1.253, 4.611], [9.682, 8.634, 7.802], [5.405, 9.289, 0.653], [9.152, 5.884, 1.424], [6.613, 2.018, 9.826], [0.465, 9.342, 5.747], [4.183, 3.918, 9.806], [7.846, 10.197, 6.858], [0.061, 5.99, 9.132], [5.203, 8.966, 3.812], [7.758, 8.272, 4.812], [7.12, 2.195, 7.276], [3.665, 5.511, 7.17], [7.458, 3.935, 0.669], [6.671, 0.677, 4.916], [1.031, 7.391, 1.371], [9.04, 8.887, 2.328], [6.575, 4.647, 8.728], [7.044, 0.017, 2.346], [0.954, 6.676, 6.799], [4.125, 0.982, 9.485], [4.305, 2.634, 7.537], [2.384, 6.396, 4.13], [2.392, 8.967, 3.657], [9.252, 3.604, 8.494], [3.273, 8.105, 6.225], [5.871, 7.92, 7.178], [9.286, 0.573, 9.723], [0.318, 0.13, 2.094], [6.035, 4.886, 6.205], [2.067, 2.275, 2.267], [4.078, 1.044, 3.504], [8.708, 3.393, 5.626]], "Sn": [[2.243, 0.262, 2.968], [9.047, 0.254, 2.781], [3.754, 5.526, 0.518], [2.508, 8.409, 0.255], [8.349, 9.667, 8.814], [8.814, 4.009, 2.259], [1.446, 7.832, 5.132], [1.878, 5.713, 8.289], [6.242, 9.427, 5.611], [7.773, 4.276, 7.208], [5.684, 8.237, 9.456], [8.354, 1.421, 5.894], [8.543, 2.525, 9.975], [5.636, 1.162, 8.125]], "Zn": [[0.12, 5.943, 0.363], [9.207, 9.06, 5.768], [10.526, 8.971, 1.186], [2.654, 4.905, 5.51], [0.942, 5.996, 2.797], [7.364, 6.329, 0.51], [0.158, 3.17, 7.322], [0.779, 0.282, 9.319], [9.825, 5.078, 5.059]]}}, "structure_relaxed_by_dft": {"cubic_cell_side_angstrom": 10.62, "positions_angstrom": {"Ga": [[5.704, 3.27, 0.343], [1.166, 2.954, 0.805], [8.498, 7.217, 3.262], [6.019, 1.315, 3.287], [0.85, 0.437, 6.142], [6.326, 8.921, 2.224], [4.558, 0.29, 0.497], [9.851, 6.875, 7.758], [4.793, 6.749, 6.247], [1.279, 3.046, 4.069], [6.168, 4.839, 4.314], [4.98, 4.303, 7.926], [4.003, 2.898, 2.863], [3.335, 9.53, 7.436], [3.86, 7.621, 3.445], [3.017, 2.472, 8.969]], "O": [[7.927, 5.243, 3.738], [4.717, 4.332, 1.716], [3.736, 8.858, 9.158], [5.116, 1.816, 1.404], [0.033, 4.179, 3.175], [0.82, 9.171, 10.078], [7.696, 7.912, 9.704], [0.844, 4.037, 5.693], [9.922, 3.033, 0.728], [1.756, 4.746, 0.873], [9.404, 0.253, 4.685], [4.83, 10.43, 6.746], [6.399, 10.109, 9.005], [2.726, 6.616, 9.772], [2.95, 10.188, 1.16], [10.276, 6.893, 4.152], [8.335, 2.159, 2.881], [1.794, 3.763, 8.247], [5.756, 3.148, 3.728], [1.586, 1.872, 10.007], [5.451, 6.427, 10.314], [6.916, 7.214, 2.186], [8.818, 5.89, 6.662], [1.994, 0.179, 7.609], [4.964, 6.334, 4.429], [10.14, 1.337, 7.031], [2.992, 3.746, 4.118], [3.664, 7.265, 1.608], [1.433, 1.252, 4.607], [9.705, 8.656, 7.806], [5.405, 9.258, 0.635], [9.147, 5.891, 1.456], [6.603, 2.008, 9.816], [0.472, 9.324, 5.74], [4.166, 3.907, 9.797], [7.835, 10.173, 6.842], [0.043, 5.978, 9.124], [5.207, 8.952, 3.802], [7.752, 8.252, 4.799], [7.116, 2.191, 7.269], [3.652, 5.512, 7.181], [7.445, 3.959, 0.675], [6.671, 0.671, 4.903], [1.031, 7.399, 1.382], [9.003, 8.876, 2.307], [6.577, 4.638, 8.737], [7.037, 0.016, 2.32], [0.934, 6.683, 6.789], [4.12, 0.972, 9.462], [4.298, 2.627, 7.51], [2.396, 6.374, 4.123], [2.39, 8.954, 3.656], [9.239, 3.607, 8.494], [3.256, 8.086, 6.215], [5.864, 7.905, 7.186], [9.265, 0.569, 9.724], [0.321, 0.128, 2.093], [6.023, 4.88, 6.212], [2.081, 2.273, 2.26], [4.078, 1.03, 3.504], [8.699, 3.39, 5.617]], "Sn": [[2.245, 0.26, 2.966], [9.033, 0.261, 2.762], [3.74, 5.526, 0.52], [2.501, 8.406, 0.252], [8.337, 9.649, 8.799], [8.796, 4.01, 2.27], [1.429, 7.805, 5.104], [1.856, 5.714, 8.271], [6.238, 9.407, 5.593], [7.763, 4.272, 7.202], [5.672, 8.211, 9.42], [8.341, 1.42, 5.88], [8.526, 2.521, 9.968], [5.627, 1.154, 8.099]], "Zn": [[0.104, 5.972, 0.365], [9.203, 9.039, 5.746], [10.497, 8.967, 1.167], [2.667, 4.89, 5.524], [0.988, 5.949, 2.77], [7.341, 6.28, 0.484], [0.162, 3.157, 7.326], [0.751, 0.286, 9.295], [9.817, 5.082, 5.06]]}}, "run_times": ["melt and quench on the learned potential PET-MAD-S 1.6 (with VASP's single points, to correct its pressure), 6 runs (95 to 102 atoms): 2,751 to 4,341 s each on 16 vCPUs (AMD EPYC).", "r²SCAN+rVV10 relaxation in VASP, 6 runs (95 to 102 atoms): 633 to 3,524 s each on 16 vCPUs (AMD EPYC, Intel Xeon).", "r²SCAN response to a field in VASP, 4 runs (95 to 102 atoms): 1,655 to 3,378 s each on 16 vCPUs (AMD EPYC, Intel Xeon).", "r²SCAN+rVV10 force constants in VASP, 4 runs (95 to 102 atoms): 1,361 to 2,010 s each on 16 vCPUs (AMD EPYC).", "r²SCAN+rVV10 elastic constants in VASP, 6 runs (95 to 102 atoms): 2,126 to 4,164 s each on 16 vCPUs (AMD EPYC, Intel Xeon).", "HSE06 levels in VASP, 4 runs (95 to 102 atoms): 286 to 445 s each on 16 vCPUs (AMD EPYC, Intel Xeon).", "r²SCAN optical spectrum in VASP, 4 runs (95 to 102 atoms): 1,392 to 2,395 s each on 16 vCPUs (AMD EPYC, Intel Xeon)."]}